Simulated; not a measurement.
{"formula": "Sr2GdCu2NbO8", "space_group": "I4/mcm", "property": "electric field gradients and quadrupole couplings", "method": {"name": "r²SCAN+U (U = 3 eV on Cu)", "program": "dft", "known_error": "In our tests on 74 crystals, none a known magnet or with a U, 83 quadrupole couplings lay typically 10% from the measured ones, but small ones can be far off, and in four salts with nearly degenerate d orbitals Fe's Mössbauer splittings were mostly 1.6 to 3 times too large."}, "notes": ["The gradients are for atoms at rest. Vzz is the tensor's principal value of largest size. A coupling is the size of eQVzz/h, for the isotope's tabulated quadrupole moment Q (Stone, IAEA, INDC(NDS)-0833, 2021). A site's number counts its element's sites in the structure's order.", "Spin–orbit coupling is left out, which can move the gradients at and beside Gd. In our tests it moved some heavy elements' by next to nothing, and Bi's in Bi₂Se₃ by over half.", "The gradient at Gd is less sure than the known error says: in our tests on three metals, Gd's was 0.4 to 1.6 times the measured one.", "The gradients are those of the magnetic state, whose order, uneven filling of the orbitals or slight distortion can give a site a gradient or an asymmetry that the structure's symmetry forbids. Where it makes a site's atoms differ, the largest is given. An NQR line leaves out the hyperfine field of that order, which would split it.", "The remaining notes are on the crystal's structure and ground state.", "In our tests on ten oxides and oxychlorides of divalent Cu, the gap in r²SCAN with a U missed measured ones by 0.4 eV on average, and was from 1.0 too narrow to 0.4 too wide.", "r²SCAN+U can choose the wrong magnetic order, or give one to a crystal that really has none."], "caution": "Some of these results are doubtful; see the notes after them.", "structure": {"cell": {"a": 5.468, "c": 23.3}, "sites": [["Sr", "8g", 0, 0.5, 0.1001], ["Gd", "4b", 0, 0.5, 0.25], ["Cu", "8f", 0, 0, 0.1792], ["Nb", "4c", 0, 0, 0], ["O", "8f", 0, 0, 0.0837], ["O", "8h", 0.1837, 0.6837, 0], ["O", "16l", 0.2434, 0.7434, 0.3135]], "relaxed_in": "r²SCAN+U (U = 3 eV on Cu)", "starting_structure": "a calculated one from the Open Quantum Materials Database"}, "values": {"sites": {"Sr": {"Vzz_1e21_V_per_m2": 1.14, "asymmetry": 0.62, "isotope": "87Sr", "quadrupole_coupling_size_MHz": 8.39, "highest_NQR_line_MHz": 1.35}, "Gd": {"Vzz_1e21_V_per_m2": -5.96, "asymmetry": 0.0, "isotope": "155Gd", "quadrupole_coupling_size_MHz": 183, "highest_NQR_line_MHz": 91.5}, "Cu": {"Vzz_1e21_V_per_m2": -12.0, "asymmetry": 0.0, "Vzz_axis": "along c", "isotope": "63Cu", "quadrupole_coupling_size_MHz": 63.7, "highest_NQR_line_MHz": 31.8}, "Nb": {"Vzz_1e21_V_per_m2": -10.2, "asymmetry": 0.0, "isotope": "93Nb", "quadrupole_coupling_size_MHz": 78.8, "highest_NQR_line_MHz": 13.1}, "O1": {"Vzz_1e21_V_per_m2": -1.22, "asymmetry": 0.0, "isotope": "17O", "quadrupole_coupling_size_MHz": 0.752, "highest_NQR_line_MHz": 0.226}, "O2": {"Vzz_1e21_V_per_m2": -1.32, "asymmetry": 0.87, "isotope": "17O", "quadrupole_coupling_size_MHz": 0.818, "highest_NQR_line_MHz": 0.221}, "O3": {"Vzz_1e21_V_per_m2": 9.35, "asymmetry": 0.21, "isotope": "17O", "quadrupole_coupling_size_MHz": 5.79, "highest_NQR_line_MHz": 1.72}}}, "ground_state": {"method": "r²SCAN+U", "program": "dft", "energy_above_hull_meV_per_atom": 5, "magnetic_order": "antiferromagnetic"}, "notes_on_the_results": {"notes": ["By Löwdin's projections, Cu's d orbitals hold 9.32 electrons, and dxy + dx²−y² − (dxz + dyz)/2 − dz² is −0.56, with z along the axis of Vzz. These counts move charge from anions to cations, so they compare only between sites with like neighbours, and to about 0.03 electron. A positive imbalance makes Vzz more positive, but uneven p orbitals, which aren't counted, often outweigh it.", "Where the asymmetry is near 1, Vzz's sign and axis say little.", "The remaining notes are on the crystal's structure and ground state.", "The electrons with a U may settle in several states, and this is the lowest that a search found in this cell."]}, "run_times": {"this_property": ["r²SCAN+U single point with electric field gradients (28 atoms, 147 k-points, spin-polarised): 90 s on 16 vCPUs (AMD EPYC).", "r²SCAN+U single point (28 atoms, 147 k-points, spin-polarised): 2.0 min on 16 vCPUs (AMD EPYC).", "Together these used 56 vCPU-minutes."]}}